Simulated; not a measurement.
{"formula": "V3O2F6", "space_group": "P-1", "property": "orbital make-up of the electronic states", "method": {"name": "r²SCAN+U (U = 1 eV on V), with Löwdin's projections of the states", "program": "our DFT code", "known_error": "In our tests on eleven compounds of Cr to Ni, VASP's U, which acts on other orbitals than our DFT code's, gave the d states 1 to 9 points more of the valence edge, in one made the lowest empty state another band's, and moved the d states' centre up by up to 0.4 eV and the anion's p down by up to 0.6 in the five where those were compared, while another choice of orbitals often changes a share by 10 to 60% of itself."}, "notes": ["Our DFT code projects the states on free atoms' orbitals, made orthogonal by Löwdin's method, and our own script averages over energy, so counts and shares are approximate.", "A shell's centre is the mean energy of the middle 80% of its filled states, over all its element's atoms, and its marks are the means around their 10% and 90% points. Its count includes its share of the bonds, so a formally empty shell has one too.", "What a shell has below the lowest energy that is counted, as in the 2s bands of N, O and F, is left out, so its count can be short.", "Energies are from the valence-band top, and states are counted down to −12 eV. A shell may have gaps between its marks, so its centre is a mean and needn't be a level. Weight in a distant band can pull a mark far out, and the centre too.", "The U lowers the filled states of the shell that it acts on and raises the empty ones, so these figures depend on its size.", "The shares of the highest filled and the lowest empty state are means over any states that are degenerate with them. Those within 0.3 eV can differ, since a flatter band nearby can outweigh that state.", "The rest of the states lies in shells that aren't named, such as most elements' outer s, or in no orbital, as between the atoms. Most metals' empty p shells aren't projected on, so their neighbours' counts and shares take in part of that weight.", "The remaining notes are on the crystal's structure and ground state.", "In our tests on five chlorides and bromides, the gap in r²SCAN with a U was up to 1.5 eV too narrow. We have tested no fluoride, whose gap may be several eV too narrow.", "r²SCAN+U can choose the wrong magnetic order, or give one to a crystal that really has none."], "caution": "The crystal's structure or ground state is in some doubt; see the notes after the results.", "structure": {"cell": {"a": 4.663, "b": 5.412, "c": 10.187, "alpha": 83.27, "beta": 89.55, "gamma": 90.01}, "sites": [["V", "1a", 0, 0, 0], ["V", "1f", 0.5, 0, 0.5], ["V", "2i", 0.0152, 0.762, 0.743], ["V", "2i", 0.4748, 0.7724, 0.247], ["O", "2i", 0.1988, 0.96, 0.1773], ["O", "2i", 0.3162, 0.979, 0.6761], ["F", "2i", 0.1616, 0.7223, 0.9237], ["F", "2i", 0.1836, 0.2006, 0.4239], ["F", "2i", 0.2274, 0.4676, 0.6974], ["F", "2i", 0.2902, 0.4695, 0.194], ["F", "2i", 0.312, 0.1951, 0.9217], ["F", "2i", 0.323, 0.7146, 0.421]], "relaxed_in": "r²SCAN+U (U = 1 eV on V)", "starting_structure": "a calculated one from the Materials Project"}, "values": {"filled_shells": {"V 3d": {"electrons_per_atom": 2.9, "centre_eV": -3.04, "lower_mark_eV": -6.6, "upper_mark_eV": -0.3}, "O 2p": {"electrons_per_atom": 4.9, "centre_eV": -4.18, "lower_mark_eV": -6.3, "upper_mark_eV": -2.6}, "F 2p": {"electrons_per_atom": 5.6, "centre_eV": -5.24, "lower_mark_eV": -6.7, "upper_mark_eV": -3.7}}, "shares_within_0.3_eV_of_the_valence_band_top_percent": {"V 3d": 80, "F 2p": 11, "O 2p": 7, "the rest": 2}, "shares_within_0.3_eV_of_the_conduction_band_bottom_percent": {"V 3d": 83, "O 2p": 9, "F 2p": 7, "the rest": 2}, "shares_of_the_highest_filled_state_percent": {"V 3d": 74, "O 2p": 16, "F 2p": 8, "the rest": 2}, "shares_of_the_lowest_empty_state_percent": {"V 3d": 88, "F 2p": 6, "O 2p": 5, "the rest": 1}, "other_spins_edge_below_the_valence_band_top_eV": 2.42, "other_spins_edge_above_the_conduction_band_bottom_eV": 1.07, "top_and_bottom_have_opposite_spins": false}, "ground_state": {"method": "r²SCAN+U", "program": "our DFT code", "energy_above_hull_meV_per_atom": 25, "magnetic_order": "ferromagnetic"}, "notes_on_the_results": {"notes": ["The remaining notes are on the crystal's structure and ground state.", "The electrons with a U may settle in several states, and this is the lowest that a search found in this cell."]}, "run_times": {"this_property": ["Our DFT code, r²SCAN+U single point with density of states (22 atoms, 126 k-points, 792-point k-mesh for the density of states, spin-polarised): 8.6 min on 16 vCPUs (AMD EPYC)."]}}